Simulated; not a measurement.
{"formula": "Sc2CoNiAl", "space_group": "Imm2", "property": "phonon-limited electrical resistivity", "method": {"name": "Harmonic phonons and their coupling to the electrons by linear response in r²SCAN, without spin–orbit coupling, and then the Boltzmann equation, whose result our own script scales to the converged plasma energy", "program": "dft", "known_error": "In our tests it gave 0.35 to 1.6 times the measured resistivities of 37 compounds, and typically 0.85 times."}, "notes": ["The mesh of phonons stands for a supercell 11 Å wide. The electrons' smearing of 0.4 eV, with which the phonons were calculated, can hide a weak charge-density wave. For the sums over the Fermi surface, the phonons and their coupling were interpolated onto a much denser mesh.", "The resistivity that is given without an axis is the inverse of the conductivity's mean over directions, the mean free path is a mean too, and the plasma energy a root mean square.", "In our tests on 20 superconductors, λ in r²SCAN was typically 1.5 times the value inferred from experiment.", "The remaining notes are on the crystal's structure and ground state.", "r²SCAN puts the magnetic metals Cr, Fe and Co too low in energy beside many of their compounds, so one that has been made can seem unstable, most of all where that element is among its competing phases."], "caution": "Some of these results are doubtful; see the notes after them.", "structure": {"cell": {"a": 4.01, "b": 7.58, "c": 5.202}, "sites": [["Sc", "4d", 0, 0.2966, 0], ["Co", "2a", 0, 0, 0.2767], ["Ni", "2a", 0, 0, 0.7339], ["Al", "2b", 0, 0.5, 0.5076]], "relaxed_in": "r²SCAN", "starting_structure": "a calculated one from the Open Quantum Materials Database"}, "values": {"resistivity_300K_microohm_cm": 25, "resistivity_by_axis_300K_microohm_cm": {"a": 13, "b": 36, "c": 65}, "resistivity_rise_300K_percent_per_K": 0.37, "resistivity_77K_microohm_cm": 3.3, "resistivity_of_8nm_wire_along_best_of_three_axes_300K_microohm_cm": 17, "current_weighted_mean_free_path_300K_nm": 4.9, "drude_lifetime_300K_fs": 11, "electronic_thermal_conductivity_by_wiedemann_franz_300K_W_per_m_K": 30, "plasma_energy_eV": 4.3, "plasma_energy_by_axis_eV": {"a": 5.8, "b": 3.7, "c": 2.8}, "root_mean_square_fermi_speed_1e6_m_per_s": 0.41, "states_of_both_spins_at_fermi_level_per_eV_per_atom": 0.67, "electron_phonon_coupling_lambda": 0.41, "transport_electron_phonon_coupling": 0.4, "phonon_energy_below_which_half_of_the_transport_coupling_lies_meV": 20, "phonon_energy_below_which_half_of_the_resistivity_at_77K_lies_meV": 18}, "ground_state": {"method": "r²SCAN", "program": "dft", "energy_above_hull_meV_per_atom": 32, "magnetic_order": "none"}, "notes_on_the_results": {"notes": ["In μΩ cm, the resistivity is 1207 times the transport coupling, λ_tr, over the square of the plasma energy in eV, times 0.94 for how fully 300 K excites the phonons, and times 0.99 for the rest: the current favours the states that scatter least, and the bands change within kT of the Fermi level. The rise with temperature and the value at 77 K are by Ziman's formula, which at 77 K lay 10 to 80% above the full Boltzmann equation in our tests.", "The wire is a square one along a, the best of three directions at right angles, whose walls scatter every electron diffusely. Wires in other directions may differ: in our two tests on cubic metals, they gave up to 7% more in NiAl, and about twice as much in ReO₃.", "The mean free path isn't scaled to the converged plasma energy, and its convergence with the mesh for the Fermi surface wasn't checked. With an eighth of the points on the mesh for the Fermi surface, the resistivity comes out within 1%, and the wire's differs by under 1%. The full mesh's density of states is within 3% of the converged one. The phonons' own mesh wasn't refined. At q = (0, 0.5, 0.5) and q = (0.5, 0.5, 0) in the reciprocal axes of the cell that is given, where a distortion would double the primitive cell, the phonons are merely interpolated, so an instability there could be missed."]}, "run_times": {"this_property": ["r²SCAN single point, 2 runs (5 atoms): 9 s (128 k-points) and 32 s (1,152 k-points) on 4 vCPUs (Intel Xeon).", "r²SCAN relaxation (5 atoms, 576 k-points, 2 steps): 20 s on 4 vCPUs (Intel Xeon).", "r²SCAN DFPT electron–phonon coupling with its ground state, Boltzmann resistivity and Eliashberg equations (5 atoms, 432 k-points, 16-point q-mesh, 8,192-point fine k- and q-mesh): 53 min on 60 vCPUs (Intel Xeon).", "Together these used 53 vCPU-hours."]}}